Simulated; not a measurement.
{"formula": "NbNi4Zn", "space_group": "F-43m", "property": "plasma frequency and Fermi velocity", "method": {"name": "r²SCAN", "program": "The DFT code and BoltzTraP2 26.3.1", "known_error": "In our tests on 28 metals, its plasma frequencies missed the measured ones by 13% in the median and were mostly too high, most of all in the magnets Fe and FeSn, at 1.7 and 2.6 times the measured."}, "notes": ["BoltzTraP2 interpolated the bands from 104 irreducible k-points. The sums over the Fermi surface are at 300 K, without spin–orbit coupling. The plasma frequency is Drude's, unscreened. All electrons are taken to have one mean free path λ, which isn't calculated. Correlations that make electrons heavier are left out.", "These are the figures of the magnetic order that is given, and can change much with that order."], "caution": "The crystal's structure or ground state is in some doubt; see the notes after the results.", "structure": {"cell": {"a": 6.617}, "sites": [["Nb", "4a", 0, 0, 0], ["Ni", "16e", 0.6247, 0.6247, 0.6247], ["Zn", "4c", 0.25, 0.25, 0.25]], "relaxed_in": "r²SCAN", "starting_structure": "a calculated one from the Alexandria database"}, "values": {"plasma_frequency_eV": 3.22, "rms_fermi_velocity_1e5_m_per_s": 2.61, "resistivity_times_mean_free_path_1e-16_ohm_m2": 13.1, "spin_polarisation_of_current_percent": 20}, "ground_state": {"method": "r²SCAN", "program": "dft", "energy_above_hull_meV_per_atom": 74, "magnetic_order": "ferromagnetic", "kind_of_order_is_decided_in_this_method": false}, "notes_on_the_results": {"notes": ["The mean plasma frequency is 2.49 eV for the majority spin and 2.04 eV for the minority spin, which add in squares. In these sums the two spins have 0.47 and 0.24 states per eV and atom, with root-mean-square velocities of 2.48 and 2.86 × 10⁵ m/s. With one relaxation time, the current's spin polarisation is 20%, in favour of the majority spin.", "The remaining notes are on the crystal's structure and ground state.", "The magnetic order is undecided, since the lowest states are too close to rank with confidence. DFT often gives a metal weak moments that the real one lacks, so this one's may not be real."]}, "run_times": {"this_property": ["r²SCAN single point with band energies, 2 runs (6 atoms, 11×11×11 k-mesh, spin-polarised): 43 s (bands at 45 k-points) and 61 s (bands at 104 k-points) on 4 vCPUs (Intel Xeon).", "r²SCAN single point with band energies (6 atoms, 11×11×11 k-mesh, bands at 320 k-points, spin-polarised): 21 s on 16 vCPUs (Intel Xeon).", "BoltzTraP2, band interpolation and Boltzmann transport, 2 runs (6 atoms, 12 bands): 8 s (45 irreducible k-points) and 8 s (104 irreducible k-points) on 4 vCPUs (AMD EPYC).", "Together these used 14 vCPU-minutes."]}}